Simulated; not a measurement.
{"formula": "Gd2Pt3InGa4", "space_group": "Cmc2_1", "property": "Mössbauer parameters", "of": {"nucleus": "155Gd"}, "method": {"name": "r²SCAN", "program": "dft", "known_error": "In our tests its isomer shifts missed 17 measured ones by 0.02 mm/s on average, of a range of 0.7."}, "notes": ["The parameters are for atoms at rest. Velocities are for the γ ray of 86.5 keV. The coupling is eQVzz, for the ground level's tabulated quadrupole moment Q of +1270 mb (Stone, IAEA, INDC(NDS)-0833, 2021). A site's number counts its element's sites in the structure's order.", "The isomer shift is against a source in SmPd₃, from the density at the nucleus by a straight line that is fitted to the measured shifts of 17 sites. Thirteen of those sites are in closely related silicides, and none is in an oxide. In our tests on three metals, Vzz was 0.4 to 1.6 times the measured one.", "Spin–orbit coupling is left out, which can move the gradients at and beside Gd, Pt and In. In our tests it moved some heavy elements' by next to nothing, and Bi's in Bi₂Se₃ by over half.", "The gradients are those of the magnetic state, whose order, uneven filling of the orbitals or slight distortion can give a site a gradient or an asymmetry that the structure's symmetry forbids.", "The remaining notes are on the crystal's structure and ground state.", "r²SCAN can choose the wrong magnetic order in a metal."], "caution": "The crystal's structure or ground state is in some doubt; see the notes after the results.", "structure": {"cell": {"a": 4.316, "b": 25.275, "c": 6.874}, "sites": [["Gd", "4a", 0, 0.017, 0], ["Gd", "4a", 0, 0.3254, 0.0171], ["Pt", "4a", 0, 0.1063, 0.7273], ["Pt", "4a", 0, 0.2697, 0.5346], ["Pt", "4a", 0, 0.4504, 0.7953], ["In", "4a", 0, 0.3756, 0.5014], ["Ga", "4a", 0, 0.1021, 0.3441], ["Ga", "4a", 0, 0.2053, 0.8305], ["Ga", "4a", 0, 0.2092, 0.2288], ["Ga", "4a", 0, 0.449, 0.1773]], "relaxed_in": "r²SCAN", "starting_structure": "a calculated one from the Open Quantum Materials Database"}, "values": {"sites": {"Gd1": {"isomer_shift_mm_per_s": 0.38, "quadrupole_coupling_mm_per_s": 2.79, "Vzz_1e21_V_per_m2": 6.34, "asymmetry": 0.79, "Vzz_axis": "at 27° to its shortest bond (to Pt)"}, "Gd2": {"isomer_shift_mm_per_s": 0.57, "quadrupole_coupling_mm_per_s": 5.89, "Vzz_1e21_V_per_m2": 13.4, "asymmetry": 0.42, "Vzz_axis": "at 56° to its shortest bond (to Ga)"}}, "mean_isomer_shift_mm_per_s": 0.48}, "ground_state": {"method": "r²SCAN", "program": "dft", "energy_above_hull_meV_per_atom": 0, "magnetic_order": "antiferromagnetic", "kind_of_order_is_decided_in_this_method": false}, "notes_on_the_results": {"notes": ["No hyperfine field is given, since in our tests at Eu and Gd its contact part was 3 to 8 times the whole measured field.", "The remaining notes are on the crystal's structure and ground state.", "The magnetic order is undecided, since the lowest states are too close to rank with confidence."]}, "run_times": {"this_property": ["r²SCAN single point with electric field gradients, 2 runs (40 atoms, spin-polarised): 7.0 min (80 k-points) and 12 min (140 k-points) on 16 vCPUs (AMD EPYC)."]}}